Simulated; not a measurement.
{"formula": "BaAgTeBr", "space_group": "P4/nmm", "property": "band gap", "method": {"name": "HSE06, without phonons or spin–orbit coupling, but for the values that name the coupling", "program": "dft", "known_error": "In our tests on 80 compounds of Cu or Ag, HSE06 missed the measured gap by 0.35 eV on average, and was usually too narrow."}, "notes": ["The change that spin–orbit coupling makes to the gap is from HSE06 made self-consistent with it."], "structure": {"origin_choice": 2, "cell": {"a": 4.932, "c": 9.918}, "sites": [["Ag", "2a", 0.75, 0.25, 0], ["Ba", "2c", 0.25, 0.25, 0.2926], ["Te", "2c", 0.25, 0.25, 0.8418], ["Br", "2b", 0.75, 0.25, 0.5]], "relaxed_in": "r²SCAN+rVV10", "starting_structure": "a calculated one from the Alexandria database"}, "values": {"band_gap_eV": 1.6, "gap_type": "direct", "valence_top_at": "Γ", "conduction_bottom_at": "Γ", "least_direct_gap_eV": 1.6, "band_gap_with_spin_orbit_eV": 1.42, "least_direct_gap_with_spin_orbit_eV": 1.42}, "ground_state": {"method": "r²SCAN+rVV10", "program": "dft", "energy_above_hull_meV_per_atom": 44, "band_gap_eV": 1.13, "band_gap_with_spin_orbit_eV": 0.99, "magnetic_order": "none"}, "run_times": {"this_property": ["HSE06 single point, 2 runs (8 atoms): 10 s (16 k-points) and 23 s (64 k-points) on 16 vCPUs (Intel Xeon).", "HSE06+SOC single point (8 atoms, 16 k-points): 51 s on 16 vCPUs (Intel Xeon).", "Together these used 22 vCPU-minutes."]}}